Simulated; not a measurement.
{"formula": "CaSnSi4O10", "space_group": "P4/ncc", "property": "relaxed structure and formation energy", "method": {"name": "r²SCAN", "program": "dft", "known_error": "On oxides and halides in our tests, it missed measured formation enthalpies by 0.07 eV per atom and volumes by 1% on average. Its competing phases and elements may have used any of our builds. Put on one zero, their energies agreed within 0.13 meV per atom in nine of ten, but about one magnetic run in fifty ended in another state."}, "notes": ["A learned potential took the relaxation's first steps, and DFT finished it. No distortion of lower symmetry was looked for, except any that an order of spins or orbitals brings, so the crystal may be unstable against one.", "The values with spin–orbit coupling rest on a further run, with no atom moved. All the others leave it out.", "The hull is built from a list of measured and predicted phases of these elements, in the same method. Most of those were relaxed by a learned potential and then loosely by DFT, which in a few left the potential's cell as it was.", "A label such as O1 counts that element's sites, in the structure's order.", "Our list of phases has no other structure of this formula, so none was compared.", "The relaxed crystal is itself among the listed phases, one from the Materials Project.", "The gap in r²SCAN is typically 20 to 30% too narrow, by our tests."], "values": {"formation_energy_eV_per_atom": -2.843, "energy_above_hull_meV_per_atom": 56, "cohesive_energy_eV_per_atom": 6.12, "band_gap_eV": 3.91, "gap_is_direct": false, "least_direct_gap_eV": 3.92, "density_g_per_cm3": 3.28, "volume_Å3_per_atom": 13.65, "magnetic_order": "none", "formation_energy_with_spin_orbit_eV_per_atom": -2.841, "band_gap_with_spin_orbit_eV": 3.89, "least_direct_gap_with_spin_orbit_eV": 3.91, "dimensions_of_bonding": 3, "is_polar": false, "nearest_neighbours_Å": {"Si–O": 1.6, "Sn–O": 2.24, "Ca–O": 2.36}, "neighbours": {"Ca": "8 O (4 at 2.36 and 4 at 2.88 Å)", "Sn": "4 O at 2.24 Å [SnO₄, all to one side, with angles of 83 and 138°]", "Si": "4 O (1 at 1.60, 1 at 1.61 and 2 at 1.63 Å) [SiO₄ tetrahedron, angles 104 to 115°]", "O1": "2 Si at 1.61 Å (173° apart)", "O2": "2 Si at 1.63 Å (151° apart) and 1 Ca at 2.88 Å", "O3": "1 Si at 1.60 Å, 1 Sn at 2.24 Å and 1 Ca at 2.36 Å"}, "shortest_distances_of_other_pairs_Å": {"Si–Si": 3.16, "Ca–Si": 3.27, "Sn–Si": 3.6, "Ca–Sn": 3.75}, "lowest_mixture_of_other_formulas": [{"formula": "SiO2", "space_group": "P3_221", "share_of_atoms": 0.562, "formation_energy_eV_per_atom": -3.021, "structure_is_from": "the Materials Project"}, {"formula": "CaSnSiO5", "space_group": "C2/c", "share_of_atoms": 0.25, "formation_energy_eV_per_atom": -2.752, "structure_is_from": "the Materials Project"}, {"formula": "CaSiO3", "space_group": "P-1", "share_of_atoms": 0.156, "formation_energy_eV_per_atom": -3.277, "structure_is_from": "the Materials Project"}, {"formula": "Sn", "share_of_atoms": 0.031}], "energy_above_that_mixture_meV_per_atom": 56}, "structure": {"origin_choice": 2, "cell": {"a": 7.413, "c": 15.901}, "sites": [["Ca", "4b", 0.75, 0.25, 0], ["Sn", "4c", 0.25, 0.25, 0.0371], ["Si", "16g", 0.0035, 0.5876, 0.1529], ["O", "8f", 0.5543, 0.4457, 0.25], ["O", "16g", 0.0019, 0.1952, 0.8647], ["O", "16g", 0.0134, 0.6487, 0.4129]], "relaxed_in": "r²SCAN", "before_relaxation": {"source": "a calculated one from the Materials Project", "space_group": "P4/ncc", "origin_choice": 2, "cell": {"a": 7.56, "c": 15.978}, "sites": [["Ca", "4b", 0.75, 0.25, 0], ["Sn", "4c", 0.25, 0.25, 0.0401], ["Si", "16g", 0.003, 0.5912, 0.153], ["O", "8f", 0.5557, 0.4443, 0.25], ["O", "16g", 0.0063, 0.1938, 0.8647], ["O", "16g", 0.0194, 0.6467, 0.4136]]}}, "notes_on_the_results": {"notes": ["Through its 8 O, Ca shares edges with 4 Si, and corners with 4 Sn and 4 Si. Through its 4 O, Sn shares corners with 4 Ca and 4 Si. Through its 4 O, Si shares an edge with 1 Ca, and corners with 1 Ca, 1 Sn and 3 Si (Si–O–Si 151 to 173°).", "The formation energy is relative to fcc Ca, grey Sn, diamond Si and O₂ molecules.", "No moments survive from a start with parallel spins.", "The band gap is indirect, from M to Γ. The least direct gap lies at Γ."]}, "run_times": {"relaxation_and_ground_state": ["The learned potential PET-MAD, first guess at the structure, which DFT may not use (64 atoms): 21 s on 4 vCPUs (Intel Xeon).", "r²SCAN single point, 2 runs (64 atoms): 16 s (75 k-points) and 23 s (18 k-points, spin-polarised) on 16 vCPUs (Intel Xeon).", "r²SCAN single point (64 atoms, 8 k-points): 16 s on 4 vCPUs (Intel Xeon).", "r²SCAN relaxation (64 atoms, 18 k-points, 7 steps): 37 s on 16 vCPUs (Intel Xeon).", "r²SCAN single point with band energies, 2 runs (64 atoms, 18 k-points): 15 s (bands at 16 k-points) and 21 s (bands at 6 k-points) on 16 vCPUs.", "r²SCAN+SOC single point with band energies, 2 runs (64 atoms, 8 k-points, bands at 9 k-points): 44 to 54 s each on 16 vCPUs (Intel Xeon).", "Together these used 58 vCPU-minutes."]}}